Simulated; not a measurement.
{"material": "amorphous Ga₁₃Te₆₉Se₁₈", "nominal_atomic_percent": {"Ga": 13.0, "Se": 18.0, "Te": 69.0}, "how_its_cells_were_made": "A learned potential (a NEP) cooled 6 melts of about 100 atoms (starting temperature 1200 K) at 0.7 K/ps, under 0.3 GPa, and another, PET-MAD, annealed them. VASP, in r²SCAN+rVV10 without spin, then relaxed each glass's atoms and volume at 0 K. The melts were cooled under a load, which was chosen to bring six trial glasses near their measured densities. So fast a quench leaves more disorder than a real glass has, and the composition may really crystallise or unmix.", "cell": "Number 5 of 6. One cell's values scatter about the glass's.", "atoms_in_the_cell": {"Ga": 12, "Se": 18, "Te": 68}, "structure": {"method": "A learned potential's quench, last relaxed in r²SCAN+rVV10 by our DFT code.", "cubic_cell_side_angstrom": 14.921, "positions_angstrom": {"Ga": [[9.89, 14.85, 1.63], [1.42, 5.25, 6.56], [12.67, 14.83, 8.45], [14.04, 2.7, 6.25], [9.69, 11.8, 3.65], [13.62, 1.35, 0.43], [4.47, 13.83, 6.98], [5.15, 2.14, 7.75], [12.8, 12.87, 1.65], [3.92, 5.68, 8.56], [12.15, 14.43, 4.9], [4.04, 13.14, 10.56]], "Se": [[0.88, 0.36, 0.68], [5.28, 4.51, 6.94], [2.14, 3.94, 8.67], [6.33, 13.73, 5.39], [14.02, 5.09, 6.34], [3.22, 11.76, 6.46], [13.93, 14.1, 3.37], [1.92, 14.22, 10.07], [2.62, 7.26, 7.2], [13.33, 2.54, 13.28], [3.3, 0.99, 6.77], [5.73, 13.7, 9.01], [11.35, 11.04, 2.14], [14.63, 1.34, 8.15], [9.38, 2.25, 1.81], [12.48, 13.04, 6.84], [11.85, 14.54, 0.17], [9.85, 14.17, 3.99]], "Te": [[0.75, 7.35, 10.9], [2.53, 4.29, 4.33], [5.76, 5.24, 13.76], [7.74, 5.81, 7.92], [12.62, 10.2, 9.41], [4.65, 6.85, 10.8], [10.34, 1.25, 11.25], [0.75, 2.09, 4.11], [11.07, 5.42, 10.52], [9.64, 10.77, 6.09], [14.85, 11.66, 0.44], [7.92, 3.77, 10.12], [14.61, 12.03, 10.24], [8.16, 14.53, 11.92], [0.42, 4.62, 10.53], [14.52, 11.07, 4.29], [6.23, 10.8, 12.39], [4.95, 13.25, 13.01], [7.59, 2.78, 4.74], [11.6, 4.19, 14.12], [2.39, 7.71, 1.45], [12.69, 3.35, 9.44], [0.6, 5.47, 1.91], [8.32, 8.08, 2.62], [9.25, 2.62, 14.2], [8.75, 12.15, 10.71], [5.9, 9.86, 8.05], [8.15, 13.36, 0.29], [7.38, 11.5, 2.27], [11.19, 8.28, 4.86], [5.98, 1.6, 0.93], [10.49, 6.78, 8.17], [4.08, 1.51, 13.64], [11.77, 6.08, 2.99], [10.92, 8.66, 11.66], [14.07, 6.31, 14.55], [10.64, 11.2, 12.74], [12.47, 8.14, 0.95], [12.71, 13.98, 10.93], [4.36, 1.01, 3.16], [0.55, 12.37, 6.54], [8.89, 7.12, 13.14], [14.02, 8.42, 5.06], [0.92, 13.93, 13.45], [3.38, 13.51, 2.53], [9.16, 5.5, 2.18], [9.3, 4.54, 6.03], [5.45, 2.67, 10.31], [2.1, 10.19, 12.33], [7.97, 9.15, 14.66], [11.67, 2.03, 5.44], [2.33, 8.93, 4.01], [3.02, 5.7, 13.73], [13.36, 10.06, 13.67], [6.93, 8.28, 10.1], [3.27, 10.66, 9.89], [7.38, 1.0, 6.85], [7.4, 9.11, 5.79], [14.46, 8.36, 8.55], [1.66, 1.25, 11.71], [4.97, 11.77, 4.1], [5.84, 4.51, 1.51], [10.61, 1.59, 8.35], [4.4, 7.2, 4.82], [2.2, 3.21, 14.8], [5.46, 7.57, 2.13], [13.54, 3.04, 2.49], [4.3, 9.28, 13.78]]}}, "density": {"method": "The volume that VASP's r²SCAN+rVV10 gave after the learned potential's quench.", "known_error": "It was about 4% under the measured density in 32 chalcogenide glasses and films.", "g_per_cm3": 5.47}, "thermal_conductivity": {"method": "Calculated by the harmonic theory of Allen and Feldman, in r²SCAN+rVV10 without spin, by our plane-wave PAW DFT code. That relaxed the cell's atoms again at its volume, to 0.003 eV/Å, and found its force constants by perturbation theory, at 420 eV and Γ. They were interpolated to 4×4×4 wavevectors. The long-ranged forces of the Born charges are left out in this cell, where the filled and empty levels at that k-point, which may be a defect's, lie within 0.5 eV, and the levels there are smeared by 0.05 eV. A mode's diffusivity sums its couplings to the others by the heat flux, and we gave that sum's delta function a Gaussian's standard deviation of 0.3 meV, which is four spacings of the lower half of the modes. The modes have Bose–Einstein statistics, and the structure is frozen at every temperature. Anharmonicity, the long free paths of sound waves, any electrons' heat and a film's interfaces are left out.", "known_error": "It usually reads low, and it failed its check on changes. For about 35 chalcogenide glasses and films at room temperature, it gave a median of about 0.75 of the measured value, and 0.6 to 1.15 for eight in ten. Most bulk selenides read about 0.7, as did Ge₂Sb₂Te₅, the best-measured film, while one laboratory's films and two Te-rich glasses mostly read high. It followed the changes among bulk Ge–Ga–Se glasses, but among like tellurides it did worse than assuming none. Other temperatures are unchecked, and many such glasses soften or crystallise below 600 K.", "at_300_k_w_per_m_k": 0.132, "along_x_y_and_z_at_300_k_w_per_m_k": [0.142, 0.135, 0.118], "by_temperature_w_per_m_k": {"100 K": 0.124, "150 K": 0.129, "200 K": 0.131, "250 K": 0.131, "300 K": 0.132, "400 K": 0.132, "500 K": 0.132, "600 K": 0.133}}, "run_times": ["r²SCAN+rVV10 relaxation, perturbation theory and Allen–Feldman sums in our DFT code (98 atoms): 4,377 s on 16 vCPUs (AMD EPYC)."]}